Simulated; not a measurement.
{"formula": "TiMo3N4", "space_group": "Pm-3m", "property": "electric field gradients and quadrupole couplings", "method": {"name": "r²SCAN", "program": "dft", "known_error": "In our tests on 74 crystals, none a known magnet or with a U, 83 quadrupole couplings lay typically 10% from the measured ones, but small ones can be far off, and in four salts with nearly degenerate d orbitals Fe's Mössbauer splittings were mostly 1.6 to 3 times too large."}, "notes": ["The gradients are for atoms at rest. Vzz is the tensor's principal value of largest size. A coupling is the size of eQVzz/h, for the isotope's tabulated quadrupole moment Q (Stone, IAEA, INDC(NDS)-0833, 2021). A site's number counts its element's sites in the structure's order."], "caution": "Some of these results are doubtful; see the notes after them.", "values": {"sites": {"Ti": {"Vzz_1e21_V_per_m2": 0.15, "asymmetry": 0.0, "isotope": "49Ti", "quadrupole_coupling_size_MHz": 0.916, "highest_NQR_line_MHz": 0.196}, "Mo": {"Vzz_1e21_V_per_m2": 3.79, "asymmetry": 0.47, "isotope": "95Mo", "quadrupole_coupling_size_MHz": 2.01, "highest_NQR_line_MHz": 0.581}, "N1": {"Vzz_1e21_V_per_m2": -0.45, "asymmetry": 0.0, "Vzz_axis": "along ⟨100⟩ (towards a neighbouring Mo)", "isotope": "14N", "quadrupole_coupling_size_MHz": 0.223, "highest_NQR_line_MHz": 0.167}, "N2": {"Vzz_1e21_V_per_m2": -1.7, "asymmetry": 0.0, "Vzz_axis": "along ⟨100⟩ (towards a neighbouring Ti)", "isotope": "14N", "quadrupole_coupling_size_MHz": 0.84, "highest_NQR_line_MHz": 0.63}}}, "structure": {"cell": {"a": 4.32}, "sites": [["Ti", "1a", 0, 0, 0], ["Mo", "3c", 0, 0.5, 0.5], ["N", "1b", 0.5, 0.5, 0.5], ["N", "3d", 0.5, 0, 0]], "relaxed_in": "r²SCAN", "starting_structure": "an ordered model of a disordered alloy, made by putting other elements into a structure from the Materials Project or the Crystallography Open Database and relaxing it with the learned potential PET-OMat"}, "ground_state": {"method": "r²SCAN", "program": "dft", "energy_above_hull_meV_per_atom": 311, "magnetic_order": "ferrimagnetic"}, "notes_on_the_results": {"notes": ["By Löwdin's projections, N1's p orbital along the axis of Vzz holds 1.42 electrons, and the two across it 1.40 each on average; N2's p orbital along the axis of Vzz holds 1.46 electrons, and the two across it 1.39 each on average. These counts move charge from anions to cations, so they compare only between sites with like neighbours, and to about 0.03 electron. In our tests an imbalance of under 0.2 electron followed the gradient poorly.", "The structure's symmetry would allow no gradient at N1, but the magnetic order, or a distortion too slight to be shown, breaks that symmetry.", "At Ti and Mo, a coarser mesh of k-points may change the gradient by up to a quarter, or by 0.04 × 10²¹ V/m² where it is small.", "The gradients are those of the magnetic state, whose order, uneven filling of the orbitals or slight distortion can give a site a gradient or an asymmetry that the structure's symmetry forbids. Where it makes a site's atoms differ, the largest is given. Vzz runs from −1.70 to −1.24 at N2 and from +3.07 to +3.79 at Mo. An NQR line leaves out the hyperfine field of that order, which would split it.", "The remaining notes are on the crystal's structure and ground state.", "Only some starts reach its moments, and DFT often gives such a metal moments that the real one lacks, so this one's may not be real."]}, "run_times": {"this_property": ["r²SCAN single point with electric field gradients, 2 runs (8 atoms, spin-polarised): 21 s (2,304 k-points) and 76 s (4,800 k-points) on 16 vCPUs (AMD EPYC).", "r²SCAN single point (8 atoms, 1,024 k-points, spin-polarised): 39 s on 4 vCPUs (AMD EPYC).", "Together these used 28 vCPU-minutes."]}}